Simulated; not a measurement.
{"material": "amorphous SiO₂/largely crystalline HfO₂ with an oxide layer of 50% Eu and 50% La", "family": "dipole layers between amorphous silica and largely crystalline hafnia", "design": {"dopant": "La", "codopant": "Eu", "share": 50}, "added_cations_1e14_per_cm2": {"Eu": 3.63, "La": 3.63}, "method": "Learned potentials made this structure. NEP89 quenched the two films, and PET-MAD relaxed them, and then, with every mass set to 25 u, melted the middle of the stack at 5000 K, held it at 3200 K for 4.5 ps, cooled it to 1400 K in 9 ps and then to 100 K, and relaxed it. r²SCAN in VASP at 420 eV (PAW, Γ point, dipole correction) then relaxed it for up to 12 steps, towards 0.12 eV/Å. Atoms tagged 0 stayed where the potentials put them, and those tagged 2 moved as one body. A threshold shift is the vacuum step of a blank, which is the same stack with a layer of HfO₂, less this stack's. The learned potential is poor for open 4f shells, so it melted Y in place of Eu, and only the DFT relaxation tells the two apart. There Eu is trivalent, with its 4f electrons held in the core, so their levels are left out of the gap. Our DFT code has no PAW file of Eu, Gd or Yb with 4f in the core, so VASP calculated these cells. The undoped ones are our DFT code's.", "check_against_measurements": "This method missed its check: for six elements, differences between mean shifts were 0.32 V off, where 0.25 was allowed and predicting no change gives 0.44. That supports a large change's direction, and not its size. The other quantities are unchecked. No measured shift was compared for Eu.", "limits": "There is no silicon channel, gate metal or fixed charge, and the layer was put at the interface by hand. The potentials have no explicit long-range electrostatics. PET-MAD's energies favour large dipoles more than r²SCAN's do, so it probably exaggerates differences between layers. The slab's free faces can set its gap. The melt's height is fixed by an assumed volume for each oxide, which the added thickness mostly repeats.", "note": "This is one small glass. Its step scatters from glass to glass by 0.6 to 1.2 V, depending on the layer, so only the mean of many is a prediction. A state's shares are of its weight inside VASP's PAW spheres, and another division would give other shares.", "zero_of_the_shifts": "The blank only adds HfO₂ to HfO₂, which should shift nothing, yet its vacuum step lies 0.26 ± 0.05 V from that of the stack with no layer, for an unknown cause. So the zero of these shifts is unsure by about that much, and those from the blank were mostly more negative than the measured ones.", "threshold_shift_of_all_cells_V": {"mean": -0.536, "standard_error": 0.068, "cells": 127, "mean_from_the_stack_with_no_layer": -0.275}, "r2SCAN": {"vacuum_step_hafnia_less_silica_eV": -0.751, "slab_gap_eV": 4.173, "highest_filled_state_shares": {"O": 0.93, "Si": 0.0, "Hf": 0.07, "La": 0.0, "Eu": 0.0}, "lowest_empty_state_shares": {"O": 0.2, "Si": 0.01, "Hf": 0.51, "La": 0.1, "Eu": 0.19}, "threshold_shift_V": -0.479, "largest_force_left_eV_per_angstrom": 0.414, "dopants": {"Eu": {"effective_coordination_number": 4.98, "oxygen_bond_angstrom": 2.277, "share_of_its_oxygens_on_Si": 0.44, "share_of_its_oxygens_on_Hf": 0.67}, "La": {"effective_coordination_number": 5.2, "oxygen_bond_angstrom": 2.45, "share_of_its_oxygens_on_Si": 0.6, "share_of_its_oxygens_on_Hf": 0.4}}, "Si_O_Si_bridges": 41, "oxygens_on_one_Si": 14, "O_O_bonds": 0}, "structure_from_the_learned_potentials": {"cell_angstrom": [10.5, 10.5, 30.0], "elements": "O Si O O Si Si O O O O O Si O Si O Si O O Si O O O O Si Si O Si O Si O Si O O O Si Si O O Si O O O Si O Si O Si Si Si O O O Si Si O O O Si O O O O O O O Si O O O O O O O O O Hf Hf O O O O O O O O Hf O O O O O O O Hf O O O O O O Hf Hf O O O O Hf O Hf Hf O O O Hf Hf O O O O Hf O O O Hf O Hf O O O Hf Hf Hf O Hf O Hf O Hf Hf Hf Hf O O Hf O La O O O La O O O La O O Eu Eu O O O Eu Eu La", "tags": "10000011001001100010110110111100101010111001000100110000111000100000101021221112222212211222121221111221111112211112122111212222222222111122111111111111111111111111", "positions_angstrom": [[8.442, 9.209, 9.91], [5.124, 1.172, 6.518], [5.323, 3.706, 8.856], [8.865, 1.651, 6.221], [7.66, 2.62, 6.74], [10.136, 1.412, 7.191], [0.057, 0.369, 12.466], [3.67, 0.679, 10.462], [8.237, 4.099, 6.488], [4.528, 6.225, 8.862], [0.566, 8.07, 12.824], [8.641, 9.618, 8.348], [7.549, 8.554, 5.497], [4.762, 1.21, 11.471], [5.23, 4.878, 12.156], [0.167, 6.698, 8.882], [8.772, 8.165, 7.646], [3.753, 8.69, 9.323], [2.879, 9.982, 9.722], [9.89, 0.076, 8.07], [7.958, 6.61, 10.961], [4.18, 2.51, 12.276], [0.75, 8.021, 8.086], [8.214, 4.968, 15.66], [1.921, 8.74, 12.273], [2.434, 0.303, 8.382], [7.528, 8.206, 10.856], [7.618, 8.773, 12.374], [3.829, 4.076, 11.84], [3.355, 4.281, 10.29], [5.025, 7.752, 8.907], [9.002, 6.321, 5.678], [6.045, 1.891, 10.621], [10.246, 2.674, 8.22], [0.994, 0.303, 13.873], [6.013, 2.256, 9.053], [2.291, 9.985, 13.354], [3.163, 4.462, 7.459], [9.885, 2.931, 9.813], [2.786, 4.66, 12.939], [9.429, 2.587, 13.084], [3.552, 1.296, 6.138], [1.809, 5.321, 7.157], [3.167, 7.743, 12.309], [9.44, 5.14, 6.706], [1.423, 5.681, 8.71], [2.34, 0.419, 6.772], [9.334, 5.758, 11.145], [8.935, 7.883, 6.038], [7.305, 10.165, 7.624], [1.77, 9.423, 10.76], [8.514, 6.544, 15.262], [4.047, 4.688, 8.851], [1.264, 8.144, 6.537], [5.156, 1.198, 8.156], [0.493, 4.634, 6.436], [6.102, 8.07, 10.08], [10.037, 1.736, 11.847], [8.961, 1.751, 10.578], [9.471, 5.82, 8.184], [0.996, 1.225, 6.367], [10.416, 8.448, 5.633], [7.932, 9.703, 14.967], [2.024, 6.709, 6.29], [6.22, 2.295, 6.028], [6.49, 9.203, 6.576], [7.465, 2.416, 8.344], [5.609, 8.139, 7.431], [10.412, 6.767, 10.451], [2.268, 9.375, 6.25], [9.175, 4.335, 10.267], [5.518, 10.246, 5.841], [4.361, 5.094, 24.453], [5.68, 7.944, 14.259], [6.845, 10.343, 22.686], [8.32, 3.343, 24.073], [9.573, 6.536, 20.305], [5.281, 8.842, 20.788], [2.554, 7.795, 17.426], [1.595, 3.34, 22.687], [4.363, 8.592, 24.45], [6.842, 3.344, 22.69], [9.568, 3.352, 22.485], [4.363, 1.593, 24.45], [1.191, 1.813, 14.423], [5.73, 5.094, 22.98], [4.32, 10.345, 22.493], [5.874, 3.286, 18.83], [4.35, 6.015, 15.698], [1.595, 6.84, 22.689], [1.921, 1.588, 24.5], [9.615, 1.595, 24.439], [0.332, 1.495, 20.887], [0.482, 5.09, 22.972], [5.81, 8.694, 17.263], [7.175, 8.594, 24.501], [1.92, 5.088, 24.502], [3.128, 1.93, 19.872], [2.729, 9.557, 19.399], [5.564, 1.623, 20.84], [2.314, 2.929, 18.055], [0.485, 8.589, 22.97], [4.317, 6.845, 22.495], [5.269, 6.377, 18.267], [9.408, 3.9, 15.571], [6.9, 1.703, 14.121], [6.791, 1.418, 18.981], [2.318, 4.384, 16.63], [6.349, 8.576, 19.186], [0.485, 1.589, 22.969], [7.176, 1.592, 24.5], [7.106, 1.602, 17.036], [5.685, 4.994, 20.819], [9.589, 0.017, 20.259], [4.47, 3.41, 20.387], [1.921, 8.591, 24.501], [10.445, 10.089, 18.497], [6.844, 6.843, 22.691], [1.598, 10.341, 22.684], [6.216, 9.848, 13.964], [0.363, 5.057, 20.878], [6.929, 4.511, 14.709], [9.614, 5.095, 24.446], [9.998, 3.284, 20.241], [9.615, 8.592, 24.441], [8.321, 6.841, 24.074], [4.315, 3.348, 22.495], [9.568, 6.844, 22.485], [7.173, 5.093, 24.503], [3.066, 3.339, 24.079], [8.321, 10.342, 24.071], [5.732, 1.592, 22.979], [9.571, 10.344, 22.485], [3.068, 10.339, 24.076], [0.055, 8.591, 20.695], [6.747, 5.19, 19.076], [5.197, 0.08, 18.79], [3.389, 5.942, 17.418], [3.067, 6.839, 24.079], [5.733, 8.594, 22.978], [4.014, 0.096, 20.442], [4.947, 0.134, 15.317], [7.669, 7.097, 19.559], [1.108, 8.552, 18.79], [0.429, 2.975, 18.542], [7.281, 3.535, 12.635], [0.603, 2.664, 10.936], [9.548, 5.338, 12.668], [8.567, 4.726, 19.854], [0.738, 4.048, 14.069], [5.356, 0.053, 12.337], [3.323, 4.46, 19.02], [7.475, 5.143, 17.13], [5.314, 2.354, 15.699], [3.356, 1.553, 17.041], [7.718, 9.999, 19.508], [6.313, 6.974, 16.114], [3.92, 9.87, 17.069], [8.52, 1.861, 19.876], [0.05, 10.0, 14.918], [0.141, 6.832, 18.721], [9.27, 8.256, 13.925], [4.279, 6.456, 13.455], [8.899, 1.249, 15.481]]}, "structure_after_r2SCAN": {"cell_angstrom": [10.5, 10.5, 30.0], "elements": "O Si O O Si Si O O O O O Si O Si O Si O O Si O O O O Si Si O Si O Si O Si O O O Si Si O O Si O O O Si O Si O Si Si Si O O O Si Si O O O Si O O O O O O O Si O O O O O O O O O Hf Hf O O O O O O O O Hf O O O O O O O Hf O O O O O O Hf Hf O O O O Hf O Hf Hf O O O Hf Hf O O O O Hf O O O Hf O Hf O O O Hf Hf Hf O Hf O Hf O Hf Hf Hf Hf O O Hf O La O O O La O O O La O O Eu Eu O O O Eu Eu La", "tags": "10000011001001100010110110111100101010111001000100110000111000100000101021221112222212211222121221111221111112211112122111212222222222111122111111111111111111111111", "positions_angstrom": [[8.448, 9.217, 9.902], [5.124, 1.172, 6.518], [5.323, 3.706, 8.856], [8.865, 1.651, 6.221], [7.66, 2.62, 6.74], [10.136, 1.412, 7.191], [-0.027, 0.327, 12.492], [3.605, 0.716, 10.44], [8.237, 4.099, 6.488], [4.528, 6.225, 8.862], [0.562, 8.046, 12.81], [8.641, 9.618, 8.348], [7.549, 8.554, 5.497], [4.738, 1.175, 11.433], [5.25, 4.783, 11.97], [0.167, 6.698, 8.882], [8.772, 8.165, 7.646], [3.753, 8.69, 9.323], [2.859, 9.979, 9.716], [9.89, 0.076, 8.07], [7.978, 6.64, 10.985], [4.175, 2.454, 12.286], [0.75, 8.021, 8.086], [8.004, 4.987, 15.519], [1.877, 8.751, 12.218], [2.434, 0.303, 8.382], [7.53, 8.233, 10.855], [7.636, 8.848, 12.347], [3.819, 4.006, 11.788], [3.308, 4.216, 10.245], [5.025, 7.752, 8.907], [9.002, 6.321, 5.678], [6.03, 1.882, 10.612], [10.246, 2.674, 8.22], [0.963, 0.318, 13.87], [6.013, 2.256, 9.053], [2.246, 9.983, 13.324], [3.163, 4.462, 7.459], [9.901, 2.931, 9.812], [2.81, 4.611, 12.896], [9.452, 2.609, 13.049], [3.552, 1.296, 6.138], [1.809, 5.321, 7.157], [3.127, 7.77, 12.139], [9.44, 5.14, 6.706], [1.423, 5.681, 8.71], [2.34, 0.419, 6.772], [9.358, 5.792, 11.152], [8.935, 7.883, 6.038], [7.305, 10.165, 7.624], [1.702, 9.46, 10.721], [8.366, 6.554, 15.163], [4.047, 4.688, 8.851], [1.264, 8.144, 6.537], [5.156, 1.198, 8.156], [0.493, 4.634, 6.436], [6.105, 8.052, 10.083], [10.038, 1.716, 11.844], [8.934, 1.783, 10.584], [9.471, 5.82, 8.184], [0.996, 1.225, 6.367], [10.416, 8.448, 5.633], [7.879, 9.781, 14.989], [2.024, 6.709, 6.29], [6.22, 2.295, 6.028], [6.49, 9.203, 6.576], [7.465, 2.416, 8.344], [5.609, 8.139, 7.431], [10.426, 6.794, 10.447], [2.268, 9.375, 6.25], [9.226, 4.354, 10.278], [5.518, 10.246, 5.841], [3.97, 5.408, 24.124], [5.648, 8.118, 14.096], [6.455, 10.657, 22.357], [7.93, 3.658, 23.744], [9.225, 6.843, 19.979], [4.909, 9.135, 20.499], [2.222, 8.016, 17.158], [1.205, 3.654, 22.358], [3.972, 8.906, 24.121], [6.452, 3.658, 22.361], [9.177, 3.666, 22.156], [3.973, 1.907, 24.121], [1.185, 1.847, 14.35], [5.34, 5.408, 22.651], [3.93, 10.659, 22.164], [5.542, 3.542, 18.577], [4.144, 6.227, 15.47], [1.205, 7.154, 22.36], [1.53, 1.902, 24.171], [9.225, 1.909, 24.11], [-0.012, 1.818, 20.584], [0.091, 5.405, 22.643], [5.524, 8.942, 17.062], [6.784, 8.908, 24.172], [1.53, 5.402, 24.173], [2.796, 2.204, 19.521], [2.363, 9.886, 19.039], [5.189, 1.913, 20.546], [2.035, 3.178, 17.725], [0.094, 8.903, 22.641], [3.926, 7.16, 22.166], [4.948, 6.568, 17.999], [9.205, 3.919, 15.472], [6.891, 1.68, 13.901], [6.466, 1.707, 18.744], [1.978, 4.646, 16.293], [6.049, 8.897, 18.951], [0.095, 1.904, 22.64], [6.785, 1.906, 24.171], [6.888, 1.818, 16.836], [5.298, 5.271, 20.522], [9.267, 0.342, 19.953], [4.108, 3.683, 20.075], [1.53, 8.905, 24.172], [10.067, 10.409, 18.154], [6.454, 7.157, 22.362], [1.207, 10.655, 22.355], [6.233, 10.014, 13.86], [0.018, 5.382, 20.554], [6.773, 4.531, 14.492], [9.223, 5.41, 24.117], [9.675, 3.601, 19.923], [9.225, 8.906, 24.112], [7.931, 7.156, 23.745], [3.925, 3.663, 22.166], [9.178, 7.158, 22.156], [6.783, 5.407, 24.174], [2.676, 3.653, 23.75], [7.931, 10.656, 23.742], [5.342, 1.907, 22.65], [9.181, 10.658, 22.156], [2.677, 10.653, 23.747], [-0.265, 8.918, 20.358], [6.415, 5.425, 18.836], [4.888, 0.352, 18.512], [3.1, 6.183, 17.122], [2.677, 7.153, 23.75], [5.343, 8.908, 22.649], [3.664, 0.376, 20.111], [4.841, 0.322, 15.046], [7.357, 7.376, 19.138], [0.743, 8.864, 18.445], [0.157, 3.255, 18.257], [7.312, 3.498, 12.464], [0.625, 2.584, 10.898], [9.578, 5.362, 12.665], [8.22, 5.037, 19.642], [0.731, 4.132, 14.092], [5.336, -0.064, 12.167], [2.995, 4.704, 18.673], [7.18, 5.172, 16.944], [5.169, 2.544, 15.373], [3.177, 1.881, 16.712], [7.393, 10.309, 19.316], [6.181, 7.173, 15.994], [3.608, 10.111, 16.718], [8.218, 2.174, 19.556], [0.08, 10.034, 14.983], [-0.236, 7.16, 18.388], [9.248, 8.286, 13.946], [4.382, 6.514, 13.219], [8.828, 1.325, 15.501]]}, "run_times": ["melt and quench of 2 cells with the learned potential PET-MAD, 64 runs (164 atoms): 2,066 to 4,894 s each on 4 vCPUs (AMD EPYC, Intel Xeon).", "r²SCAN relaxation in VASP, 127 runs (164 atoms): 2,316 to 6,812 s each on 16 vCPUs (AMD EPYC, Intel Xeon).", "HSE06 single point in VASP, 4 runs (164 atoms): 1,960 to 2,099 s each on 16 vCPUs (AMD EPYC)."]}